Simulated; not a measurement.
{"material": "amorphous SiO₂/largely crystalline HfO₂ with an oxide layer of 50% Nb and 50% Zr, at 10.9×10¹⁴ cations/cm²", "family": "thinner and thicker dipole layers between amorphous silica and largely crystalline hafnia", "design": {"dopant": "Zr", "codopant": "Nb", "share": 50, "cations": 12}, "added_cations_1e14_per_cm2": {"Nb": 5.44, "Zr": 5.44}, "method": "Learned potentials made this structure. NEP89 quenched the two films, and PET-MAD relaxed them, and then, with every mass set to 25 u, melted the middle of the stack at 5000 K, held it at 3200 K for 4.5 ps, cooled it to 1400 K in 9 ps and then to 100 K, and relaxed it. r²SCAN at 500 eV (PAW, Γ point, dipole correction) then relaxed it for up to 12 steps, towards 0.12 eV/Å. Atoms tagged 0 stayed where the potentials put them, and those tagged 2 moved as one body. The undoped stacks' and crystalline oxides' values were calculated beforehand in the DFT code, with the same PAW files. A threshold shift is the vacuum step of a blank, which is the same stack with a layer of HfO₂, less this stack's. The blank's layer has as many cations as this one. What HSE06 adds to the blank is taken from a blank with eight. No cell was tested for whether bonds still join the silica to the hafnia.", "check_against_measurements": "At this dose the method failed its check. With La, Al and Y, mean shifts from the blank were 0.37 V off, where predicting no shift gives 0.29, though the three came out in the measured order. From the stack with no layer, which wasn't the check's zero, they were 0.20 V off. The measured values were interpolated or scaled from other doses, and the other elements and quantities are unchecked at this one. No measured shift was compared for Nb. No measured shift was compared for Zr.", "limits": "There is no silicon channel, gate metal or fixed charge, and the layer was put at the interface by hand. The potentials have no explicit long-range electrostatics. PET-MAD's energies favour large dipoles more than r²SCAN's do, so it probably exaggerates differences between layers. The slab's free faces can set its gap. The melt's height is fixed by an assumed volume for each oxide, which the added thickness mostly repeats.", "note": "This is one small glass. Its step scatters from glass to glass by 0.6 to 1.2 V, depending on the layer, so only the mean of many is a prediction. A state's shares are as the DFT code divides it among the atoms, and another division would give other shares.", "zero_of_the_shifts": "The blank only adds HfO₂ to HfO₂, which should shift nothing, yet its vacuum step lies 0.41 ± 0.05 V from that of the stack with no layer, for an unknown cause. So the zero of these shifts is unsure by about that much, and those from the blank were mostly more negative than the measured ones. This layer's mean shift is negative from the blank and positive from the stack with no layer, so the calculation doesn't show which way it moves a threshold.", "threshold_shift_of_all_cells_V": {"mean": -0.252, "standard_error": 0.07, "cells": 127, "mean_from_the_stack_with_no_layer": 0.148}, "r2SCAN": {"vacuum_step_hafnia_less_silica_eV": -0.846, "slab_gap_eV": 3.539, "highest_filled_state_shares": {"O": 0.95, "Si": 0.0, "Hf": 0.04, "Nb": 0.0, "Zr": 0.0}, "lowest_empty_state_shares": {"O": 0.32, "Si": 0.01, "Hf": 0.0, "Nb": 0.62, "Zr": 0.05}, "threshold_shift_V": -1.092, "largest_force_left_eV_per_angstrom": 0.096, "dopants": {"Nb": {"effective_coordination_number": 4.41, "oxygen_bond_angstrom": 1.91, "share_of_its_oxygens_on_Si": 0.22, "share_of_its_oxygens_on_Hf": 0.33}, "Zr": {"effective_coordination_number": 5.27, "oxygen_bond_angstrom": 2.084, "share_of_its_oxygens_on_Si": 0.36, "share_of_its_oxygens_on_Hf": 0.24}}, "Si_O_Si_bridges": 41, "oxygens_on_one_Si": 14, "O_O_bonds": 0}, "structure_from_the_learned_potentials": {"cell_angstrom": [10.5, 10.5, 31.0], "elements": "O O Si O O O O Si O O O Si O O O Si O Si Si O O O O O O O Si O Si Si O O O Si O O Si O Si O Si O O O O Si O O Si O Si O O O O Si O O Si O O Si Si O O Si Si O Si Si O O O Hf O Hf O Hf Hf Hf Hf Hf O O O O O Hf O O O O O O O Hf O Hf O Hf O Hf O O Hf O Hf O Hf O O O Hf O O O O Hf O O O O O Hf O Hf Hf O O O Hf O Hf O O O O Hf O Hf O O O O O O Nb O O Nb O Nb O O O O O Zr Nb Zr O O O O Nb O O Zr O O Zr O O O O O O O O Nb O Zr Zr", "tags": "011101100111100111110100110110010101000001100110000011000111101100001101111222121222221211121211222122211122121111222122121211211211111122222121111111111111111111111111111111111111111", "positions_angstrom": [[8.967, 6.445, 8.256], [8.787, 1.218, 14.037], [1.808, 2.884, 11.687], [5.082, 6.885, 9.725], [9.405, 0.626, 8.143], [7.507, 7.239, 14.353], [9.374, 4.728, 10.438], [9.169, 3.607, 6.388], [5.308, 5.463, 5.429], [6.676, 4.715, 15.357], [7.794, 9.488, 13.184], [6.627, 8.397, 13.519], [2.836, 6.607, 15.946], [7.286, 8.563, 8.02], [1.901, 3.538, 7.67], [1.49, 9.95, 13.912], [8.281, 2.573, 11.684], [2.048, 4.387, 9.009], [9.697, 10.333, 9.511], [0.542, 0.24, 10.241], [4.008, 9.13, 7.509], [3.594, 4.815, 9.267], [6.119, 5.39, 7.861], [0.86, 5.498, 8.93], [2.854, 9.698, 9.903], [6.117, 0.874, 11.351], [3.455, 10.267, 8.505], [6.0, 5.352, 11.551], [1.92, 10.431, 11.013], [6.698, 5.622, 6.31], [3.082, 10.198, 5.347], [8.516, 0.188, 10.532], [2.336, 0.606, 7.681], [8.875, 10.12, 14.249], [7.866, 4.524, 5.962], [1.732, 1.071, 14.267], [9.377, 0.523, 6.516], [7.292, 7.122, 5.954], [1.704, 3.716, 6.067], [3.676, 7.601, 5.214], [1.979, 0.696, 6.086], [1.835, 9.561, 12.359], [5.948, 7.867, 12.148], [3.804, 6.419, 7.394], [4.608, 0.813, 9.027], [1.399, 5.801, 15.753], [4.645, 2.963, 10.786], [8.884, 2.026, 6.063], [8.414, 7.812, 8.931], [9.402, 3.874, 7.973], [4.685, 5.792, 8.585], [0.396, 0.261, 5.938], [1.682, 3.404, 10.186], [2.865, 3.673, 12.617], [2.661, 4.949, 5.504], [9.754, 5.168, 8.878], [0.123, 4.007, 5.705], [0.284, 3.155, 12.225], [7.559, 1.428, 10.79], [6.858, 2.141, 9.476], [7.637, 7.282, 10.275], [7.172, 8.71, 6.386], [9.356, 3.816, 11.786], [1.798, 4.247, 15.359], [8.358, 9.813, 6.017], [4.127, 9.036, 5.893], [3.829, 6.07, 5.811], [2.122, 2.226, 5.51], [6.198, 6.862, 10.913], [5.378, 1.707, 10.108], [5.762, 9.239, 5.72], [9.682, 8.737, 9.244], [0.782, 9.802, 18.592], [7.237, 3.215, 20.347], [0.282, 1.725, 21.886], [3.855, 9.416, 24.252], [0.354, 5.535, 25.732], [2.102, 1.58, 25.355], [3.936, 8.464, 20.38], [7.351, 4.172, 24.262], [5.585, 5.816, 21.614], [2.104, 6.832, 25.36], [9.093, 5.583, 23.78], [7.355, 7.98, 25.786], [9.091, 0.332, 23.768], [0.353, 7.978, 25.782], [3.87, 9.685, 22.152], [0.353, 4.169, 24.257], [7.263, 9.737, 22.129], [2.096, 7.346, 19.998], [7.4, 1.744, 21.903], [5.606, 8.302, 23.971], [7.266, 4.464, 22.091], [2.102, 5.582, 23.776], [0.358, 7.036, 21.838], [0.307, 8.527, 20.223], [7.35, 2.727, 25.784], [7.352, 9.418, 24.252], [9.1, 3.056, 23.968], [9.173, 5.95, 21.744], [9.102, 8.302, 23.968], [0.352, 9.417, 24.253], [7.347, 0.285, 25.726], [2.364, 4.752, 19.861], [7.172, 8.565, 20.308], [2.723, 10.141, 20.031], [9.099, 1.582, 25.354], [5.601, 3.056, 23.97], [2.073, 0.654, 21.704], [5.604, 5.584, 23.778], [3.691, 1.795, 21.865], [9.628, 6.915, 19.588], [0.183, 3.171, 20.377], [5.57, 2.128, 20.454], [3.854, 0.282, 25.725], [2.104, 3.053, 23.965], [0.353, 2.726, 25.777], [9.028, 0.609, 21.643], [5.6, 0.333, 23.766], [3.853, 7.977, 25.782], [0.485, 4.429, 22.03], [2.103, 8.303, 23.968], [0.543, 9.659, 21.948], [5.604, 6.831, 25.364], [4.106, 2.292, 15.748], [3.856, 3.145, 20.295], [5.601, 1.578, 25.355], [6.941, 2.011, 15.976], [3.792, 4.468, 22.086], [0.345, 0.285, 25.724], [5.569, 0.612, 21.726], [10.202, 3.76, 18.26], [2.134, 5.878, 21.643], [7.568, 8.369, 18.409], [3.816, 7.006, 21.867], [9.049, 2.048, 20.052], [7.35, 5.536, 25.742], [9.102, 6.833, 25.364], [3.85, 2.725, 25.784], [3.853, 4.169, 24.259], [2.1, 0.33, 23.772], [4.132, 4.799, 17.377], [3.853, 5.535, 25.734], [7.499, 7.008, 21.634], [2.46, 9.112, 14.87], [3.674, 7.936, 18.14], [4.788, 4.102, 12.384], [5.483, 7.056, 16.33], [5.55, 7.26, 20.123], [2.308, 2.425, 15.474], [5.564, 9.828, 20.133], [5.006, 5.359, 15.768], [3.926, 1.913, 18.555], [1.83, 2.023, 19.914], [9.102, 4.596, 20.314], [6.905, 1.979, 18.429], [5.867, 2.989, 13.29], [3.977, 8.674, 16.112], [8.452, 2.56, 17.331], [2.8, 6.14, 18.222], [1.532, 1.967, 17.048], [7.72, 4.44, 18.334], [0.922, 5.93, 17.355], [0.182, 6.229, 14.806], [2.114, 0.584, 18.369], [9.468, 1.193, 17.27], [5.481, 4.511, 20.103], [7.189, 8.373, 16.557], [10.408, 9.645, 14.033], [8.642, 6.467, 16.795], [5.352, 1.279, 17.254], [3.264, 10.414, 17.081], [8.422, 9.616, 15.708], [8.958, 3.714, 15.696], [5.495, 8.872, 14.566], [9.041, 9.554, 20.32], [8.717, 4.525, 13.124], [2.391, 1.382, 11.54], [5.678, 9.815, 16.944], [9.292, 5.442, 18.332], [4.404, 5.232, 13.984], [8.732, 5.716, 14.887], [7.682, 2.799, 14.282]]}, "structure_after_r2SCAN": {"cell_angstrom": [10.5, 10.5, 31.0], "elements": "O O Si O O O O Si O O O Si O O O Si O Si Si O O O O O O O Si O Si Si O O O Si O O Si O Si O Si O O O O Si O O Si O Si O O O O Si O O Si O O Si Si O O Si Si O Si Si O O O Hf O Hf O Hf Hf Hf Hf Hf O O O O O Hf O O O O O O O Hf O Hf O Hf O Hf O O Hf O Hf O Hf O O O Hf O O O O Hf O O O O O Hf O Hf Hf O O O Hf O Hf O O O O Hf O Hf O O O O O O Nb O O Nb O Nb O O O O O Zr Nb Zr O O O O Nb O O Zr O O Zr O O O O O O O O Nb O Zr Zr", "tags": "011101100111100111110100110110010101000001100110000011000111101100001101111222121222221211121211222122211122121111222122121211211211111122222121111111111111111111111111111111111111111", "positions_angstrom": [[8.967, 6.445, 8.256], [8.8, 1.149, 13.965], [1.83, 2.86, 11.679], [5.087, 6.903, 9.702], [9.405, 0.626, 8.143], [7.508, 7.164, 14.303], [9.386, 4.722, 10.434], [9.169, 3.607, 6.388], [5.308, 5.463, 5.429], [6.696, 4.635, 15.324], [7.847, 9.404, 13.128], [6.658, 8.346, 13.482], [2.854, 6.569, 15.898], [7.286, 8.563, 8.02], [1.901, 3.538, 7.67], [1.526, 9.905, 13.878], [8.341, 2.518, 11.611], [2.049, 4.389, 9.01], [9.697, 10.312, 9.499], [0.532, 0.222, 10.241], [4.008, 9.13, 7.509], [3.589, 4.831, 9.271], [6.119, 5.39, 7.861], [0.86, 5.498, 8.93], [2.846, 9.673, 9.882], [6.123, 0.872, 11.336], [3.455, 10.267, 8.505], [6.012, 5.338, 11.5], [1.922, 10.409, 10.993], [6.698, 5.622, 6.31], [3.082, 10.198, 5.347], [8.488, 0.125, 10.497], [2.336, 0.606, 7.681], [8.911, 10.058, 14.199], [7.866, 4.524, 5.962], [1.79, 1.016, 14.223], [9.377, 0.523, 6.516], [7.292, 7.122, 5.954], [1.704, 3.716, 6.067], [3.676, 7.601, 5.214], [1.979, 0.696, 6.086], [1.857, 9.522, 12.322], [5.938, 7.848, 12.123], [3.804, 6.419, 7.394], [4.608, 0.813, 9.027], [1.422, 5.765, 15.682], [4.647, 2.965, 10.746], [8.884, 2.026, 6.063], [8.414, 7.812, 8.931], [9.402, 3.874, 7.973], [4.685, 5.792, 8.585], [0.396, 0.261, 5.938], [1.701, 3.41, 10.19], [2.895, 3.607, 12.639], [2.661, 4.949, 5.504], [9.754, 5.168, 8.878], [0.123, 4.007, 5.705], [0.307, 3.131, 12.215], [7.565, 1.391, 10.752], [6.864, 2.112, 9.445], [7.647, 7.284, 10.274], [7.172, 8.71, 6.386], [9.379, 3.776, 11.755], [1.845, 4.224, 15.296], [8.358, 9.813, 6.017], [4.127, 9.036, 5.893], [3.829, 6.07, 5.811], [2.122, 2.226, 5.51], [6.201, 6.852, 10.888], [5.387, 1.707, 10.096], [5.762, 9.239, 5.72], [9.698, 8.723, 9.213], [0.886, 9.785, 18.499], [7.311, 3.212, 20.258], [0.352, 1.727, 21.791], [3.935, 9.41, 24.153], [0.434, 5.529, 25.633], [2.182, 1.574, 25.256], [4.01, 8.453, 20.289], [7.431, 4.166, 24.163], [5.658, 5.801, 21.516], [2.184, 6.826, 25.261], [9.173, 5.576, 23.682], [7.435, 7.974, 25.688], [9.171, 0.326, 23.67], [0.433, 7.972, 25.684], [3.948, 9.683, 22.055], [0.433, 4.163, 24.158], [7.348, 9.732, 22.031], [2.162, 7.334, 19.919], [7.493, 1.732, 21.795], [5.686, 8.296, 23.872], [7.341, 4.454, 21.986], [2.182, 5.575, 23.678], [0.433, 7.048, 21.768], [0.376, 8.516, 20.123], [7.43, 2.721, 25.686], [7.432, 9.412, 24.153], [9.18, 3.05, 23.87], [9.27, 5.943, 21.66], [9.182, 8.296, 23.869], [0.432, 9.411, 24.155], [7.427, 0.279, 25.628], [2.395, 4.735, 19.785], [7.243, 8.551, 20.229], [2.819, 10.137, 19.934], [9.179, 1.576, 25.256], [5.681, 3.05, 23.872], [2.15, 0.642, 21.604], [5.684, 5.578, 23.68], [3.758, 1.792, 21.761], [9.756, 6.878, 19.485], [0.272, 3.159, 20.291], [5.648, 2.137, 20.383], [3.934, 0.276, 25.626], [2.184, 3.047, 23.867], [0.433, 2.719, 25.679], [9.111, 0.597, 21.538], [5.68, 0.327, 23.668], [3.933, 7.971, 25.684], [0.558, 4.432, 21.948], [2.183, 8.296, 23.869], [0.617, 9.66, 21.842], [5.684, 6.825, 25.266], [4.177, 2.336, 15.703], [3.932, 3.136, 20.201], [5.681, 1.572, 25.256], [6.992, 1.93, 15.926], [3.873, 4.461, 21.985], [0.425, 0.279, 25.626], [5.645, 0.604, 21.628], [10.282, 3.71, 18.164], [2.202, 5.88, 21.563], [7.66, 8.28, 18.346], [3.885, 7.0, 21.777], [9.134, 2.041, 19.92], [7.43, 5.529, 25.644], [9.182, 6.827, 25.265], [3.93, 2.719, 25.686], [3.933, 4.163, 24.16], [2.18, 0.324, 23.673], [4.152, 4.791, 17.356], [3.933, 5.529, 25.635], [7.595, 6.991, 21.527], [2.491, 9.044, 14.816], [3.724, 7.909, 18.065], [4.813, 4.084, 12.358], [5.516, 6.988, 16.269], [5.623, 7.25, 20.046], [2.382, 2.409, 15.39], [5.644, 9.821, 20.04], [5.031, 5.291, 15.727], [4.01, 1.851, 18.492], [1.899, 1.999, 19.817], [9.207, 4.583, 20.23], [6.98, 1.886, 18.36], [5.912, 2.972, 13.228], [4.021, 8.629, 16.041], [8.549, 2.487, 17.315], [2.816, 6.126, 18.156], [1.628, 1.985, 16.984], [7.797, 4.362, 18.294], [0.929, 5.885, 17.281], [0.199, 6.176, 14.733], [2.208, 0.572, 18.268], [9.547, 1.12, 17.164], [5.548, 4.512, 20.0], [7.225, 8.304, 16.509], [10.448, 9.594, 14.002], [8.669, 6.381, 16.736], [5.432, 1.212, 17.184], [3.337, 10.407, 16.951], [8.456, 9.543, 15.654], [8.999, 3.647, 15.642], [5.538, 8.845, 14.529], [9.119, 9.537, 20.217], [8.715, 4.463, 13.085], [2.399, 1.359, 11.501], [5.738, 9.737, 16.912], [9.374, 5.396, 18.262], [4.442, 5.224, 13.933], [8.752, 5.649, 14.839], [7.707, 2.73, 14.261]]}, "run_times": ["melt and quench of 2 cells with the learned potential PET-MAD, 64 runs (183 atoms): 2,606 to 5,944 s each on 4 vCPUs (AMD EPYC, Intel Xeon).", "r²SCAN relaxation, 127 runs (183 atoms): 111 to 763 s each on 16 vCPUs (AMD EPYC, Intel Xeon).", "HSE06 single point, 4 runs (183 atoms): 611 to 882 s each on 16 vCPUs (AMD EPYC, Intel Xeon)."]}